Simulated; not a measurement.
{"formula": "ScNi2Au", "space_group": "P4/mmm", "property": "optical response and colour of a metal", "method": {"name": "r²SCAN", "program": "dft", "known_error": "In our tests on 21 metals, its reflectance near 633 nm missed the measured one by 4 percentage points in the median, but by 19 to 28 in copper, TiN and AuAl₂, and in an earlier test by 38 in VN."}, "notes": ["The spectrum is that of independent particles, without local fields or spin–orbit coupling. The free electrons' damping isn't calculated, but taken as 0.1 eV. The transitions between bands are smeared by 0.1 eV, and their lifetimes, which would smooth peaks and dips, are left out.", "A reflectance is a flat surface's at normal incidence, and the colour is that of its mirror reflection in daylight. They and ε are means over polarisations. The film is free-standing and has that mean ε, and the sunlight is AM1.5G. The sphere is far smaller than the wavelength, and a value for a range is a mean over photon energy. The dip is the lowest clear local minimum from 390 to 750 nm, and its place is only rough.", "r²SCAN puts the filled d bands of Au too high, so any transitions from them begin too low, in a true metal by some tenths of an eV.", "The lowest plasmon is taken as the first energy at which ε₁ rises through zero with an ε₂ under 2, or under 5 if that zero is sharp. The strongest peak of energy loss can lie far higher."], "structure": {"cell": {"a": 3.923, "c": 3.659}, "sites": [["Sc", "1a", 0, 0, 0], ["Ni", "2e", 0, 0.5, 0.5], ["Au", "1c", 0.5, 0.5, 0]], "relaxed_in": "r²SCAN", "starting_structure": "a guess, made by putting other elements into a known structure and scaling its cell"}, "values": {"unscreened_plasma_energy_of_free_electrons_eV": 2.78, "least_unscreened_plasma_energy_over_polarisations_eV": 2.48, "polarisation_of_plasmon_and_onset": "across c", "lowest_plasmon_eV": 6.45, "interband_onset_eV": 0.51, "reflectance_percent": {"450 nm": 59, "550 nm": 60, "633 nm": 65, "650 nm": 67}, "permittivity_at_633_nm": {"ε1": -6.4, "ε2": 34}, "dip_in_reflectance": {"wavelength_nm": 430, "reflectance_percent": 56}, "interband_ε2": {"0.5 eV": 0.68, "0.75 eV": 10, "1 eV": 23, "1.25 eV": 39, "1.5 eV": 57, "2 eV": 31, "3 eV": 22, "5 eV": 4.9}, "plasmonic_quality_−ε1/ε2_at_633_nm": 0.19, "colour_CIELAB": {"L*": 83, "a*": 0, "b*": 2, "C*": 2}, "sunlight_absorbed_by_an_opaque_piece_percent": 38, "daylight_through_a_10_nm_film_percent": 14, "width_of_hyperbolic_range_eV": 0.0, "absorption_of_a_small_sphere_in_water_um2_per_um3": {"400 to 700 nm": 10, "700 to 1350 nm": 1.8}, "mean_interband_ε2_from_800_to_2500_nm": 27}, "ground_state": {"method": "r²SCAN", "program": "dft", "energy_above_hull_meV_per_atom": 63, "magnetic_order": "none"}, "notes_on_the_results": {"notes": ["The free electrons' plasma energy is 2.78 eV (2.9 across c and 2.5 along c). The plasmon is given for light polarised across c, where the crystal conducts best. That polarisation's ε₁ first rises through zero at 0.44 eV, but with an ε₂ of 9.7 that is too damped to count as a plasmon. The lowest zero that is sharp, or has little loss, is the plasmon at 6.45 eV. By axis, the lowest plasmons are: 6.45 eV (a zero at 0.44 eV is too damped) across c and none under 8 eV (a zero at 0.38 eV is too damped) along c.", "Up to 8 eV, the mean ε₂ of the transitions between bands has local peaks of 59 at 1.6 eV and 5.6 at 7.2 eV. For light polarised across c, the ε₂ of the transitions between bands first reaches 1 at 0.51 eV. A clear window, in which it stays under 1 just above the plasmon, is looked for only where the plasmon lies under 5 eV.", "At 633 nm, depending on the polarisation, it reflects 67% across c and 62% along c, a contrast of 4 points by the unrounded values.", "The absorption of a small sphere of it in water has no strong, clear peak between 0.5 and 5 eV, but rises to 99 μm² per μm³ by 5 eV. The sphere's plasmon needs ε₁ near −3.5 and a small ε₂.", "From 1.99 eV to 2.32 eV, ε₁ is negative for one polarisation and positive for another, and that is the widest of several such stretches. But to count as hyperbolic it has to be larger in size than ε₂ in both, and no such range is 0.05 eV wide. Within that stretch it comes nearest at 2.13 eV, where ε is −4.5 + 27i across c and 5.3 + 32i along c."]}, "run_times": {"this_property": ["r²SCAN single point with independent-particle optics (4 atoms, 1,008 k-points, 252-point k-mesh for the optics, 69 bands, k·p interpolation between the k-points): 35 s on 4 vCPUs (AMD EPYC)."]}}